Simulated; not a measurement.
{"formula": "Mg3CdTe4", "space_group": "P-4m2", "property": "point defect", "of": {"defect": "Cd on Te's site", "site_is_one_of": [["Te", "2g", 0, 0.5, 0.1243], ["Te", "2g", 0, 0.5, 0.6285]]}, "method": {"name": "HSE06 supercell at one k-point, with the atoms held where r²SCAN+rVV10 left them after a search in PBEsol, and corrected for its size", "program": "VASP 6.6.1, with our DFT code for the band gap and the permittivities, and pydefect 0.10.1 for the correction", "known_error": "This sort of defect wasn't checked systematically, but donors' levels deeper than 0.1 eV were 0.3 eV from measured ones on average, and anion vacancies' 0.5 eV."}, "notes": ["Charges from +2 to −4 were calculated, in a supercell of 48 atoms whose images lie 10.2 Å apart. There, at one mean-value k-point, away from Γ, VASP relaxed 25 defect structures with PBEsol, and then, with r²SCAN+rVV10, the best at each charge that the defect held. A relaxation stops, often at its first step in the second functional, once it is predicted to gain under 4 meV more in the first or 8 meV in the second, and that gain is counted. One that runs out of steps may have up to 50 meV left. The size correction (after Kumagai and Oba) uses a static permittivity of 7.8 to 7.9 by axis.", "Only the nearest neighbours are listed, so longer bonds may be left out.", "The remaining notes are on the crystal's structure and ground state.", "The gap in r²SCAN+rVV10 is typically 20 to 30% too narrow, by our tests.", "With spin–orbit coupling a gap in r²SCAN+rVV10 is usually too narrow, so it needn't be nearer the real one than the gap without."], "caution": "Some of these results are doubtful; see the notes after them.", "structure": {"cell": {"a": 4.571, "c": 12.894}, "sites": [["Mg", "1a", 0, 0, 0], ["Mg", "2f", 0.5, 0.5, 0.2484], ["Cd", "1d", 0, 0, 0.5], ["Te", "2g", 0, 0.5, 0.1243], ["Te", "2g", 0, 0.5, 0.6285]], "relaxed_in": "r²SCAN+rVV10", "starting_structure": "a calculated one, made by putting other elements into a structure from the Materials Project or the Crystallography Open Database and relaxing it with the learned potential PET-OMat"}, "values": {"host_band_gap_eV": 2.77, "stable_charges": [2, 1, 0, -1], "transition_levels": [{"charges": "+2/+1", "above_valence_band_eV": 1.46, "below_conduction_band_eV": 1.31}, {"charges": "+1/0", "above_valence_band_eV": 1.49, "below_conduction_band_eV": 1.28}, {"charges": "0/-1", "above_valence_band_eV": 2.37, "below_conduction_band_eV": 0.41}]}, "ground_state": {"method": "r²SCAN+rVV10", "program": "our DFT code", "energy_above_hull_meV_per_atom": 2, "magnetic_order": "none"}, "notes_on_the_results": {"notes": ["VASP then ran HSE06 on six of the defect's structures and on the perfect cell, with the atoms held. Those are the states that were stable in r²SCAN or might become so, and the hybrid hasn't tested any other charge. The valence-band top is the perfect cell's highest level, moved by r²SCAN's step from its k-point to the true top, and the gap of 2.8 eV is HSE06's by our DFT code. These values leave out spin–orbit coupling, which narrows the ground state's gap by 0.25 eV.", "As the Fermi level rises through the gap, the defect's charge goes from +2 to +1, then 0, then −1. (+2/+1) lies 1.46 eV above the valence-band top and 1.31 eV below the conduction-band bottom. (+1/0) lies 1.49 eV above the valence-band top and 1.28 eV below the conduction-band bottom. (0/−1) lies 2.37 eV above the valence-band top and 0.41 eV below the conduction-band bottom.", "Counting from the valence-band top, the study from r²SCAN+rVV10's energies, in the same gap, has (+2/+1) at 1.26 eV; (+1/0) at 1.38 eV; (0/−1) at 2.28 eV; (−1/−2) at 2.77 eV.", "At a charge of −1, with one unpaired electron and 66% of the atoms' spin on one Cd and two Mg, it has 2 Mg at 2.74 Å and 2 Cd at 2.90 to 2.97 Å, where Te had 2 Mg at 2.78 Å and 2 Cd at 2.82 Å, and lies 0.5 Å off the site, and one Cd atom has moved 1.4 Å off its site. At a charge of 0, it has 2 Mg at 2.84 to 2.93 Å and 2 Cd at 2.87 to 2.94 Å, where Te had 2 Mg at 2.78 Å and 2 Cd at 2.82 Å, and lies 0.3 Å off the site, and one Cd atom has moved 1.4 Å off its site. At a charge of +1, with one unpaired electron and 46% of the atoms' spin on two Cd, it has 2 Cd at 2.85 to 3.15 Å and 2 Mg at 3.04 Å, where Te had 2 Mg at 2.78 Å and 2 Cd at 2.82 Å, and lies 0.3 Å off the site. At a charge of +2, it has 1 Cd at 3.06 Å, 2 Mg at 3.10 Å and 3 Te at 3.39 to 3.53 Å, where Te had 2 Mg at 2.78 Å and 2 Cd at 2.82 Å (of which 1 Cd is now 4.90 Å away), and lies 1.5 Å off the site.", "It didn't settle on every site, so a lower one may have been missed.", "The charge +1 is stable by only 0.02 eV, which is within this method's error, so it may not be stable at all. HSE06 often makes so wide a gap too narrow, by a few tenths of an eV or, in the widest, by over 2 eV, so levels may lie further from one edge or both than is given, and one just inside the true gap may be missed."]}, "run_times": {"this_property": ["Our DFT code, r²SCAN single point, 2 runs (8 atoms): 7 s (32 k-points) and 13 s (128 k-points) on 4 vCPUs (Intel Xeon).", "Our DFT code, r²SCAN single point with band energies, 3 runs (8 atoms): from 9 s (32 k-points, bands at 3 k-points) to 15 s (147 k-points, bands at 4 k-points) on 4 vCPUs, summing to 38 s.", "Our DFT code, HSE06 single point with band energies (8 atoms, 36 k-points, bands at 2 k-points): 54 s on 16 vCPUs (AMD EPYC).", "Our DFT code, r²SCAN DFPT Γ-point phonons, permittivity and Born charges with their ground state (8 atoms, 72 k-points, further k-points of its own for the field's response): 49 s on 16 vCPUs (AMD EPYC).", "pydefect, finite-size charge corrections, 35 runs: 2 to 4 s each on 4 vCPUs, summing to 75 s.", "Its runs, timed or not, include those on the perfect crystal, and the semilocal search for the defect's structures."]}}